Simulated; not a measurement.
{"formula": "LiWF6", "space_group": "P-1", "property": "band gap", "method": {"name": "HSE06, without phonons or spin–orbit coupling", "program": "dft", "known_error": "In our one test on a magnet of a 4d or 5d metal HSE06's gap was about 2 eV wider than the measured one, and in 44 magnetic insulators of 3d metals it missed by 0.7 eV on average."}, "notes": ["The least direct gap is taken within one spin.", "Spin–orbit coupling, which is left out, may change this gap.", "An atomic sphere holds only a third to three quarters of a 4d or 5d ion's spin.", "Coordinates of k are in the reciprocal axes of the conventional cell.", "The remaining notes are on the crystal's structure and ground state.", "The gap in r²SCAN+U may be too narrow, but a U on Mo or W can also open a gap in a crystal that is really a metal.", "The magnetic orders were compared without spin–orbit coupling, which is strong on W, and can change which is lowest.", "r²SCAN+U can choose the wrong magnetic order, or give one to a crystal that really has none.", "A U can give moments to a compound with one d electron that really has none, as it does the metal SrVO₃, and VO₂, whose ions really pair."], "caution": "The crystal's structure or ground state is in some doubt; see the notes after the results.", "structure": {"cell": {"a": 5.081, "b": 5.014, "c": 5.333, "alpha": 64.19, "beta": 63.65, "gamma": 61.81}, "sites": [["Li", "1a", 0, 0, 0], ["W", "1h", 0.5, 0.5, 0.5], ["F", "2i", 0.1359, 0.7393, 0.7392], ["F", "2i", 0.2573, 0.6359, 0.2506], ["F", "2i", 0.3676, 0.1493, 0.7439]], "relaxed_in": "r²SCAN+U (U = 3 eV on W)", "starting_structure": "a calculated one from the Alexandria database"}, "values": {"band_gap_eV": 2.03, "gap_type": "indirect", "valence_top_at": "zone-boundary point k = (0, 0, 0.5)", "conduction_bottom_at": "zone-boundary point k = (0.5, 0.5, 0.5)", "least_direct_gap_eV": 2.14, "least_direct_gap_at": "zone-boundary point k = (0, 0.5, 0)", "band_gap_with_spin_orbit_eV": null, "sizes_of_the_largest_moments_within_atomic_spheres_μB": {"W": 0.44}}, "ground_state": {"method": "r²SCAN+U", "program": "dft", "energy_above_hull_meV_per_atom": 0, "band_gap_eV": 1.99, "band_gap_with_spin_orbit_eV": 1.9, "magnetic_order": "ferromagnetic", "kind_of_order_is_decided_in_this_method": false}, "notes_on_the_results": {"notes": ["Both edges belong to the majority spin.", "HSE06 with spin–orbit coupling isn't set up here for magnets. The change that the coupling makes in r²SCAN+U would leave a gap of 1.94 eV, but what it does to this partly filled shell there needn't hold in HSE06.", "The remaining notes are on the crystal's structure and ground state.", "The magnetic order is undecided, since the lowest states are too close to rank with confidence.", "The gap depends on the order: in r²SCAN+U and on the same k-points, another state, with opposed spins and no net moment, has a gap that is 0.08 eV wider."]}, "run_times": {"this_property": ["HSE06 single point with band energies, 2 runs (8 atoms, 4×4×4 k-mesh, bands at 2 k-points, spin-polarised): 10 to 35 s each on 16 vCPUs.", "PBEsol+U single point, 2 runs (8 atoms, 3×3×3 k-mesh, spin-polarised): 5 s each on 4 vCPUs (AMD EPYC).", "PBEsol+U search for the lowest filling of the orbitals (8 atoms, 3×3×3 k-mesh, spin-polarised, light settings): 23 s on 4 vCPUs (AMD EPYC).", "Together these used 14 vCPU-minutes."]}}